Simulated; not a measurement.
{"formula": "Y3Ga5TiO14", "space_group": "P321", "property": "Seebeck coefficient against doping and temperature", "of": {"carriers": "electrons"}, "method": {"name": "Boltzmann equation at a constant relaxation time, on r²SCAN's bands with spin–orbit coupling", "program": "The DFT code and BoltzTraP2 26.3.1", "known_error": "In our only tests with gaps over 1 eV in r²SCAN, on three oxides and TiCoSb, whose gaps reach 2.2 eV, it fell short of all 14 measured coefficients, typically by a third."}, "notes": ["BoltzTraP2 interpolated the bands from 70 k-points that symmetry leaves distinct, and misses further points near the edges by about 1 meV.", "Each mass is that of one parabolic band with as many electrons and the same conductivity or Seebeck coefficient.", "While one sign of carrier conducts, the coefficient depends on how the relaxation time changes with energy, and not on its length. The second set of values has scattering in proportion to the density of states, which in doped crystals missed measurements by more, nearly always falling short, and sometimes had the wrong sign.", "The highest power factor is sought among the dopings of 10¹⁷ to 10²¹ per cm³ that give the coefficient the carriers' own sign, and leave the Fermi level within 0.5 eV of the gap.", "Doping only moves the Fermi level in the static crystal's bands, which is crude at 10²¹ per cm³. Phonon drag and polarons are left out, and whether the crystal can be so doped or so heated isn't calculated.", "The remaining notes are on the crystal's structure and ground state.", "In a wide-gap oxide of Ti, V, Nb, Ta, Mo or W, the gap in r²SCAN is typically 0 to 15% below the measured edge of absorption, by our tests."], "caution": "Some of these results are doubtful; see the notes after them.", "values": {"net_doping_per_cm3": [1e+18, 1e+19, 1e+20, 1e+21], "seebeck_coefficient_microvolt_per_K": {"300 K": [-684, -486, -288, -85], "600 K": [-722, -523, -324, -116], "900 K": [-746, -548, -349, -146]}, "seebeck_coefficient_with_scattering_by_density_of_states_microvolt_per_K": {"300 K": [-673, -476, -286, -110], "600 K": [-730, -532, -333, -123], "900 K": [-743, -545, -346, -136]}, "seebeck_coefficient_by_axis_microvolt_per_K": {"a": {"300 K": [-595, -396, -196, 20], "600 K": [-642, -444, -244, -37], "900 K": [-684, -486, -288, -96]}, "c": {"300 K": [-688, -490, -292, -87], "600 K": [-724, -525, -326, -117], "900 K": [-747, -549, -350, -147]}}, "conductivity_over_relaxation_time_1e18_per_ohm_m_s": {"300 K": [0.01, 0.1, 1.0, 9.1], "600 K": [0.0087, 0.087, 0.86, 7.6], "900 K": [0.007, 0.069, 0.69, 6.0]}, "conductivity_over_relaxation_time_by_axis_1e18_per_ohm_m_s": {"a": {"300 K": [0.00069, 0.0068, 0.061, 0.19], "600 K": [0.00029, 0.0029, 0.027, 0.13], "900 K": [0.00017, 0.0017, 0.016, 0.099]}, "c": {"300 K": [0.029, 0.29, 2.9, 27], "600 K": [0.025, 0.25, 2.5, 23], "900 K": [0.021, 0.21, 2.0, 18]}}, "fermi_level_above_the_conduction_band_bottom_eV": {"300 K": [-0.15, -0.09, -0.02, 0.07], "600 K": [-0.34, -0.22, -0.1, 0.05], "900 K": [-0.55, -0.37, -0.19, 0.02]}, "conductivity_mass_in_electron_masses": {"300 K": [2.8, 2.8, 2.8, 3.1], "600 K": [3.2, 3.3, 3.3, 3.7], "900 K": [4.1, 4.1, 4.1, 4.7]}, "seebeck_mass_in_electron_masses": {"300 K": [4.4, 4.4, 4.3, 3.0], "600 K": [2.9, 2.9, 2.9, 2.2], "900 K": [2.4, 2.4, 2.3, 2.0]}, "highest_power_factor_over_relaxation_time_1e10_W_per_m_K2_s": {"300 K": 11, "600 K": 14, "900 K": 14}, "doping_at_that_power_factor_per_cm3": {"300 K": 3e+20, "600 K": 4e+20, "900 K": 6e+20}, "seebeck_coefficient_at_that_power_factor_microvolt_per_K": {"300 K": -182, "600 K": -192, "900 K": -194}, "gap_of_these_bands_eV": 3.68}, "structure": {"cell": {"a": 7.952, "c": 5.037}, "sites": [["Y", "3e", 0.422, 0, 0], ["Ga", "2d", "1/3", "2/3", 0.4629], ["Ga", "3f", 0.76, 0, 0.5], ["Ti", "1a", 0, 0, 0], ["O", "2d", "1/3", "2/3", 0.8203], ["O", "6g", 0.0664, 0.2206, 0.76], ["O", "6g", 0.1334, 0.674, 0.2875]], "relaxed_in": "r²SCAN", "starting_structure": "a guess, made by putting other elements into a known structure and scaling its cell"}, "ground_state": {"method": "r²SCAN", "program": "dft", "energy_above_hull_meV_per_atom": 54, "magnetic_order": "none"}, "notes_on_the_results": {"notes": ["The bands have a gap of 3.68 eV, against a gap of 3.68 eV without spin–orbit coupling.", "Within 0.3 eV of their bottom, the conduction bands have minima at Γ (one valley) and at a point near k = (0.13, 0.17, 0.21) (2 valleys, in one spin–orbit branch, 0.30 eV higher). Here k is in the reciprocal axes of the conventional cell. Valleys with a barrier of under 15 meV between them count as one. Where the coupling parts the spins, a valley that is named for a point may lie beside it.", "The values without an axis are for grains of all orientations side by side. It can conduct under 5% as well in the plane of a and b as it does at best, so the coefficient there is of little use."]}, "run_times": {"this_property": ["r²SCAN+SOC single point with band energies, 2 runs (23 atoms, 36 k-points): 34 s (bands at 27 k-points) and 77 s (bands at 67 k-points) on 16 vCPUs (Intel Xeon).", "BoltzTraP2, band interpolation and Boltzmann transport (23 atoms, 38 bands, 70 irreducible k-points): 8 s on 4 vCPUs (AMD EPYC).", "BoltzTraP2, band interpolation and search for valleys (23 atoms, 38 bands, 70 irreducible k-points): 3 s on 4 vCPUs (AMD EPYC).", "Together these used 30 vCPU-minutes."]}}